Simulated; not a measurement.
{"formula": "SrY2O4", "space_group": "Pnma", "property": "point defect", "of": {"defect": "Pr on Y's site", "site": ["Y", "4c", 0.0769, 0.25, 0.3879]}, "method": {"name": "r²SCAN supercell at one k-point, searched from several starting structures in PBEsol, corrected for its size, and set against HSE06's band edges, with the energies of the states that are stable or nearly so from a larger supercell of 168 atoms, with the 4f electrons of Pr held in the core, as many as Pr³⁺ has", "program": "VASP 6.6.1, with our DFT code for the band edges and the permittivity, and pydefect 0.10.1 for the correction", "known_error": "This sort of defect wasn't checked systematically, but donors' levels deeper than 0.1 eV were 0.4 eV from measured ones on average, and anion vacancies' 0.6 eV; any level at which the 4f shell of Pr gains or loses an electron is missing, and so is any charge that needs one; formation energies were 0.5 eV off for Schottky and Frenkel pairs, nearly all in halides, and a like calculation of neutral oxygen vacancies was 0.8 eV off; those tests had no larger supercell."}, "notes": ["The competing phases have Pr only as trivalent, so a real phase with another valence could raise the defect's least cost.", "The 4f electrons of Pr are held in the core, so any band edge, level or trapping that they would bring is left out.", "O₂ is taken as no richer than at 1000 K and 1 bar, and all else is at 0 K.", "The remaining notes are on the crystal's structure and ground state.", "The gap in r²SCAN is typically 20 to 30% too narrow, by our tests."], "caution": "Some of these results are doubtful; see the notes after them.", "structure": {"cell": {"a": 10.072, "b": 3.409, "c": 11.92}, "sites": [["Sr", "4c", 0.2472, 0.25, 0.1496], ["Y", "4c", 0.0769, 0.25, 0.3879], ["Y", "4c", 0.0771, 0.25, 0.8895], ["O", "4c", 0.075, 0.25, 0.5773], ["O", "4c", 0.2886, 0.25, 0.8249], ["O", "4c", 0.3742, 0.25, 0.5199], ["O", "4c", 0.4853, 0.25, 0.2839]], "relaxed_in": "r²SCAN", "starting_structure": "a measured one from the Crystallography Open Database"}, "values": {"host_band_gap_eV": 5.31, "stable_charges": [0], "transition_levels": [], "formation_energy_with_fermi_level_at_valence_band_top_eV": {"0": 0.13, "-1": 5.66, "-2": 11.34}, "formation_energy_with_fermi_level_in_mid_gap_eV": 0.13, "growth_for_these_energies": {"favours_the_defect": "most", "chemical_potentials_from_elements_at_0_K_eV": {"Pr": 0.0, "Y": -0.84}, "in_equilibrium_with": ["solid SrO from the Materials Project", "solid Pr₃YO₆ (structure by analogy)"]}}, "ground_state": {"method": "r²SCAN", "program": "our DFT code", "energy_above_hull_meV_per_atom": 0, "magnetic_order": "none"}, "notes_on_the_results": {"notes": ["Charges from +2 to −2 were calculated, in a supercell of 84 atoms whose images lie 10.1 Å apart. There, at one mean-value k-point, away from Γ, VASP relaxed 70 defect structures with PBEsol, and then, with r²SCAN, the best at each charge that the defect held. A relaxation stops, often at its first step in the second functional, once it is predicted to gain under 4 meV more in the first or 8 meV in the second, and that gain is counted. One that runs out of steps may have up to 50 meV left. The size correction (after Kumagai and Oba) uses a static permittivity of 17 to 22 by axis. Each of two sites of Y had its own search through the charges. The numbers here are for the site Y1, on which the defect costs least in r²SCAN, to within 0.1 eV, in mid-gap.", "Aligned by the mean electrostatic potential, HSE06's valence-band top lies 0.75 eV below r²SCAN's, and its conduction-band bottom 0.27 eV above r²SCAN's, whose gap is 4.29 eV with the supercell's settings. Unless it is said below, a deep level stays put while those edges move, so its depth changes by that edge's shift.", "With r²SCAN, VASP also relaxed the states that are stable or nearly so in a larger supercell, of 168 atoms whose images lie 14.4 Å apart, and corrected them likewise. That changed their energies by 0.00 eV at +2, −0.02 eV at +1 with the hole trapped, −0.01 eV at 0 and 0.00 eV at −1. The results include those changes, while the structures, the relaxation that follows a capture and any other state's energy are the first cell's. Counting from the valence-band top, the first cell alone gave (+1/0) at 0.53 eV. Not all of that is settled.", "No negative state was found to be stable in the gap (though the crossing (0/−1) lies only 0.22 eV inside the conduction band).", "At a charge of 0, it has 6 O at 2.34 to 2.46 Å, where Y had 6 O at 2.25 to 2.33 Å. At a charge of +1 the defect has the localised hole. 58% of its orbital is on one O, with 16% in all on two more O nearby. The first O's 2 bonds to Y, of 2.31 Å, lengthen by 0.10 Å, its bond to Pr, of 2.34 Å, lengthens by 0.12 Å, and its 2 bonds to Sr, of 2.62 Å, hardly change.", "At a charge of +2 it or the atoms near it can rearrange, but the best such structure that was found misses being stable by 0.09 eV where it comes nearest: it has 7 O at 2.28 to 2.69 Å, where Y had 6 O at 2.25 to 2.33 Å, and lies 0.5 Å off the site, and one O atom has moved 1.0 Å off its site, and two O have formed a bond of 1.52 Å.", "The following capture's numbers are only for information, and aren't settled, since the energy of one of its two charges isn't. At a charge of +1 the defect can capture an electron from the conduction-band bottom, which frees 4.77 eV. The atoms then move, by 2.1 amu^½ Å in mass-weighted distance, and give 0.85 eV to phonons, so the emission peaks at 3.93 eV. Of that relaxation, 0.34 eV is the correction for the cell's size, mostly for the ions' polarisation beyond it. The motion and its forces are only those within the cell. By the forces that set off that motion, the phonons' mean energy is 52 meV, and so the Huang–Rhys factor is 16. That makes the band 0.49 eV wide at half its height in the cold, and 0.56 eV at 300 K. The two states' parabolas cross 4.5 eV up, which is the classical barrier to capture without light. Any error in HSE06's gap passes into these energies.", "The levels on the other site are only for information, and are from r²SCAN's energies in the first supercell, counted from HSE06's valence-band top. On Y2 it costs 0.25 eV more in mid-gap, and has (+1/0) at 0.60 eV.", "A hole traps itself beside it by 0.53 eV, and in the perfect crystal by 0.48 eV, so the defect hardly binds it, and the energy and levels at a charge of +1 aren't counted.", "These numbers aren't settled, and are only for information. With the Fermi level at the valence-band top, the formation energy came out at −0.32 eV at a charge of +2 and −0.40 eV at +1. A localised carrier's energy is from an orbital of the distorted cell without it, and moves with its band edge from r²SCAN to HSE06. Counted from the valence-band top, the runs put the level (+1/0) at 0.53 eV.", "At a charge of −1 and −2, where it isn't stable, the last carriers may be the band's own, which only so small a cell holds near the defect. An electron that might trap itself beside it wasn't sought. Only the nearest neighbours are listed, so longer bonds may be left out. An element's sites are numbered in the order in which the structure lists them. HSE06 often makes so wide a gap too narrow, by a few tenths of an eV or, in the widest, by over 2 eV, so levels may lie further from one edge or both than is given, and one just inside the true gap may be missed. The edges' error also passes into the formation energies of charged states, and of those with a shallow or localised carrier."]}, "run_times": {"this_property": ["Our DFT code, r²SCAN single point (28 atoms, 24 k-points): 5 s on 16 vCPUs (AMD EPYC).", "Our DFT code, HSE06 single point with band energies (28 atoms, 12 k-points, bands at 5 k-points): 2.6 min on 16 vCPUs (AMD EPYC).", "Our DFT code, r²SCAN single point with band energies (28 atoms, 48 k-points, bands at 4 k-points): 25 s on 4 vCPUs (Intel Xeon 6975P-C).", "Our DFT code, r²SCAN DFPT Γ-point phonons, permittivity and Born charges with their ground state (28 atoms, 24 k-points, further k-points of its own for the field's response): 80 s on 16 vCPUs (AMD EPYC).", "pydefect, finite-size charge corrections, 81 runs: 2 to 12 s each on 4 vCPUs, summing to 4.4 min.", "Its runs, timed or not, include those on the perfect crystal, and any on an element, but not those behind its hull of competing phases."]}}